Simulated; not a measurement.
{"formula": "Mn6GaSnC2", "space_group": "P4/mmm", "property": "magnetic moments under pressure", "method": {"name": "r²SCAN, from cells of slightly less and more volume with the shape and atoms relaxed, at 0 K", "program": "dft", "known_error": "In our tests of r²SCAN on three strongly magnetic metals, the net moment's fall with pressure was within 12% of the measured one in two of them, but three times too small in YFe₂, and in 29 crystals whose d ln m/d ln V was 1 or more, another meta-GGA found no magnetic order in half, and typically differed by a factor of two in the rest."}, "notes": ["r²SCAN can give V, Cr or Mn moments that are too large, or that the real metal lacks, and may then make it far too soft. In one test, on ten metals in which a third or more of the atoms were of those elements and had at least 1 μB, three bulk moduli were 24 to 43% below the measured ones, and the rest within 18%.", "The values leave out spin–orbit coupling.", "The remaining notes are on the crystal's structure and ground state.", "r²SCAN can give a metal moments that are too large, or that the real one lacks, and can choose the wrong order.", "r²SCAN's large moments on Mn made several metals' volumes over 5% too large in our tests."], "caution": "The crystal's structure or ground state is in some doubt; see the notes after the results.", "values": {"log_moment_slope_with_log_volume": 0.79, "hydrostatic_bulk_modulus_GPa": 104}, "structure": {"cell": {"a": 4.09, "c": 7.98}, "sites": [["Mn", "1a", 0, 0, 0], ["Mn", "1b", 0, 0, 0.5], ["Mn", "4i", 0, 0.5, 0.2403], ["Ga", "1c", 0.5, 0.5, 0], ["Sn", "1d", 0.5, 0.5, 0.5], ["C", "2g", 0, 0, 0.249]], "relaxed_in": "r²SCAN", "starting_structure": "a calculated one, made by putting other elements into a structure from the Materials Project or the Crystallography Open Database and relaxing it with the learned potential PET-OMat"}, "ground_state": {"method": "r²SCAN", "program": "dft", "energy_above_hull_meV_per_atom": 0, "magnetic_order": "ferrimagnetic"}, "notes_on_the_results": {"notes": ["With 2% less and more volume (steps of 0.02 in ln V), and the shape and atoms relaxed, in the same magnetic order, the pressure changes by +2.16 and −2.00 GPa, which is a bulk modulus of 104 GPa. Each 1% of volume changes a by 0.34% and c by 0.32%.", "The integral of the spin density's size, which is 2.25 μB per atom, changes by −1.62% when squeezed and by +1.55% when stretched, so d ln m/d ln V is 0.79. The net moment changes by +0.003 and −0.002 μB per formula unit.", "The remaining notes are on the crystal's structure and ground state.", "Its opposed Mn moments are equal, as in an antiferromagnet, and it counts as ferrimagnetic only because no symmetry relates their sites.", "In its magnetic order, a distortion shifts atoms by up to 0.08 Å, which is averaged out in the structure that is given."]}, "run_times": {"this_property": ["r²SCAN relaxation in a fixed cell, 6 runs (10 atoms, 648 k-points, spin-polarised): from 18 s (1 step) to 37 s (4 steps) on 16 vCPUs (AMD EPYC), summing to 2.9 min."]}}